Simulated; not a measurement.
{"formula": "Ti6IrTe2", "space_group": "P-62m", "property": "Bader charges", "method": {"name": "r²SCAN, with Bader's analysis of the density", "program": "our DFT code", "known_error": "In our tests on over 100 crystals, our DFT code's and VASP's mean charges of an element differed by 0.01 e in the median, and by about 0.3 e at most, in perchlorates, where our DFT code's match a calculation with all the electrons."}, "notes": ["Sites are numbered by element in the order of the structure's list, and are given only where an element's atoms differ by 0.05 e or more.", "A Bader charge is not an oxidation state: in a salt it's usually smaller, and in an alloy it also counts how the atoms share the space.", "Our own script averages the atoms' charges, and gives any maximum of the density on a bond between two like atoms of a non-metal or metalloid to those atoms.", "Electrons between the atoms, as in an electride, count as an atom's unless the density has a maximum there.", "The values leave out spin–orbit coupling."], "structure": {"cell": {"a": 7.286, "c": 3.509}, "sites": [["Ti", "3f", 0.4036, 0, 0], ["Ti", "3g", 0.751, 0, 0.5], ["Ir", "1a", 0, 0, 0], ["Te", "2d", "1/3", "2/3", 0.5]], "relaxed_in": "r²SCAN", "starting_structure": "a calculated one from the Open Quantum Materials Database"}, "values": {"mean_charges_e": {"Ti": 1.07, "Ir": -2.82, "Te": -1.79}, "charges_of_unlike_sites_e": {"Ti1": 1.0, "Ti2": 1.14}, "mean_basin_volumes_Å3": {"Ti": 12.5, "Ir": 28.2, "Te": 29.2}}, "ground_state": {"method": "r²SCAN", "program": "our DFT code", "energy_above_hull_meV_per_atom": 73, "magnetic_order": "none"}, "run_times": {"this_property": ["Our DFT code, r²SCAN single point with Bader charges (9 atoms, 686 k-points): 37 s on 4 vCPUs (AMD EPYC)."]}}